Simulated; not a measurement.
{"formula": "ZnMnO2", "space_group": "I-42d", "property": "electric field gradients and quadrupole couplings", "method": {"name": "r²SCAN+U (U = 1.7 eV on Mn)", "program": "dft", "known_error": "In our tests on 74 crystals, none a known magnet or with a U, 83 quadrupole couplings lay typically 10% from the measured ones, but small ones can be far off, and in four salts with nearly degenerate d orbitals Fe's Mössbauer splittings were mostly 1.6 to 3 times too large."}, "notes": ["The gradients are for atoms at rest. Vzz is the tensor's principal value of largest size. A coupling is the size of eQVzz/h, for the isotope's tabulated quadrupole moment Q (Stone, IAEA, INDC(NDS)-0833, 2021).", "The gradients are those of the magnetic state, whose order, uneven filling of the orbitals or slight distortion can give a site a gradient or an asymmetry that the structure's symmetry forbids. Where it makes a site's atoms differ, the largest is given. An NQR line leaves out the hyperfine field of that order, which would split it.", "The remaining notes are on the crystal's structure and ground state.", "In our tests on oxides of divalent Mn or Ni, the gap in r²SCAN with a U was mostly too narrow, by up to 1.8 eV.", "r²SCAN+U can choose the wrong magnetic order, or give one to a crystal that really has none."], "caution": "Some of these results are doubtful; see the notes after them.", "structure": {"cell": {"a": 4.67, "c": 9.179}, "sites": [["Zn", "4a", 0, 0, 0], ["Mn", "4b", 0, 0, 0.5], ["O", "8d", 0.2356, 0.25, 0.125]], "relaxed_in": "r²SCAN+U (U = 1.7 eV on Mn)", "starting_structure": "a calculated one from the Open Quantum Materials Database"}, "values": {"sites": {"Zn": {"Vzz_1e21_V_per_m2": -0.3, "asymmetry": 0.0, "isotope": "67Zn", "quadrupole_coupling_size_MHz": 0.88, "highest_NQR_line_MHz": 0.264}, "Mn": {"Vzz_1e21_V_per_m2": 1.02, "asymmetry": 0.0, "Vzz_axis": "along c", "isotope": "55Mn", "quadrupole_coupling_size_MHz": 8.1, "highest_NQR_line_MHz": 2.43}, "O": {"Vzz_1e21_V_per_m2": 1.94, "asymmetry": 0.96, "isotope": "17O", "quadrupole_coupling_size_MHz": 1.2, "highest_NQR_line_MHz": 0.32}}}, "ground_state": {"method": "r²SCAN+U", "program": "dft", "energy_above_hull_meV_per_atom": 15, "magnetic_order": "antiferromagnetic"}, "notes_on_the_results": {"notes": ["By Löwdin's projections, Mn's d orbitals hold 5.28 electrons, and dxy + dx²−y² − (dxz + dyz)/2 − dz² is +0.01, with z along the axis of Vzz. These counts move charge from anions to cations, so they compare only between sites with like neighbours, and to about 0.03 electron. A positive imbalance makes Vzz more positive, but uneven p orbitals, which aren't counted, often outweigh it.", "Where the asymmetry is near 1, Vzz's sign and axis say little."]}, "run_times": {"this_property": ["r²SCAN+U single point with electric field gradients (8 atoms, 400 k-points, spin-polarised): 51 s on 4 vCPUs (AMD EPYC).", "r²SCAN+U single point (8 atoms, 400 k-points, spin-polarised): 55 s on 4 vCPUs (AMD EPYC).", "Together these used 7.1 vCPU-minutes."]}}